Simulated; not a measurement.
{"formula": "LaSe2", "space_group": "P2_1/c", "property": "point defect", "of": {"defect": "S on Se's site", "site": ["Se", "4e", 0.1344, 0.7418, 0.1253]}, "method": {"name": "r²SCAN+rVV10 supercell at one k-point, searched from several starting structures in PBEsol, corrected for its size, and set against HSE06's band edges", "program": "VASP 6.6.1, with our DFT code for the band edges and the permittivity, and pydefect 0.10.1 for the correction", "known_error": "This sort of defect wasn't checked systematically, but donors' levels deeper than 0.1 eV were 0.4 eV from measured ones on average, and anion vacancies' 0.6 eV; formation energies were 0.5 eV off for Schottky and Frenkel pairs, nearly all in halides, and a like calculation of neutral oxygen vacancies was 0.8 eV off."}, "notes": ["Charges from +2 to −2 were calculated, in a supercell of 48 atoms whose images lie 12.0 Å apart. There, at one mean-value k-point, away from Γ, VASP relaxed 15 defect structures with PBEsol, and then, with r²SCAN+rVV10, the best at each charge that the defect held. A relaxation stops, often at its first step in the second functional, once it is predicted to gain under 4 meV more in the first or 8 meV in the second, and that gain is counted. One that runs out of steps may have up to 50 meV left. The size correction (after Kumagai and Oba) uses a static permittivity of 17 to 41 by axis. Of two sites it is on the one that is lowest at a charge of 0, by 0.20 eV in PBEsol. Its other charges were started only there, and on another site its levels may differ.", "An electron that might trap itself beside it wasn't sought. Only the nearest neighbours are listed, so longer bonds may be left out."], "caution": "Some of these results are doubtful; see the notes after them.", "structure": {"cell": {"a": 8.585, "b": 4.262, "c": 8.516, "beta": 90.16}, "sites": [["La", "4e", 0.2236, 0.2211, 0.3727], ["Se", "4e", 0.1344, 0.7418, 0.1253], ["Se", "4e", 0.4978, 0.6762, 0.384]], "relaxed_in": "r²SCAN+rVV10", "starting_structure": "a calculated one from the Materials Project"}, "values": {"host_band_gap_eV": 0.68, "stable_charges": [0], "transition_levels": [], "formation_energy_with_fermi_level_at_valence_band_top_eV": {"0": 0.06}, "formation_energy_with_fermi_level_in_mid_gap_eV": 0.06, "growth_for_these_energies": {"favours_the_defect": "most", "chemical_potentials_from_elements_at_0_K_eV": {"S": -0.26, "Se": 0.0}, "in_equilibrium_with": ["solid LaSeS from the Materials Project"]}}, "ground_state": {"method": "r²SCAN+rVV10", "program": "our DFT code", "energy_above_hull_meV_per_atom": 0, "magnetic_order": "none"}, "notes_on_the_results": {"notes": ["Aligned by the mean electrostatic potential, HSE06's valence-band top lies 0.18 eV below r²SCAN+rVV10's, and its conduction-band bottom 0.05 eV above r²SCAN+rVV10's, whose gap is 0.44 eV with the supercell's settings. Unless it is said below, a deep level stays put while those edges move, so its depth changes by that edge's shift.", "The defect is neutral at every Fermi level, with no level in the gap.", "At a charge of 0, it has 5 La at 2.96 to 3.22 Å and 1 Se at 3.66 Å, where Se had 5 La at 3.02 to 3.23 Å and 1 Se at 3.66 Å.", "Much of the conduction-band bottom lies on La, whose 4f levels r²SCAN+rVV10 misplaces, so the defect's levels are less sure than usual.", "With the Fermi level at the valence-band top, the formation energy is 1.59 eV at a charge of +2. By these runs that charge is never stable, and in a larger cell the defect may not keep it.", "The remaining notes are on the crystal's structure and ground state.", "In r²SCAN+rVV10, a gap as narrow as this crystal's is often half the real one, or less."]}, "run_times": {"this_property": ["Our DFT code, r²SCAN single point, 2 runs (12 atoms): 10 s (36 k-points) and 18 s (108 k-points) on 4 vCPUs (AMD EPYC).", "Our DFT code, r²SCAN single point with band energies (12 atoms, 72 k-points, bands at 147 k-points): 20 s on 16 vCPUs (AMD EPYC).", "Our DFT code, r²SCAN single point with band energies, 3 runs (12 atoms, 72 k-points): from 13 s (bands at 4 k-points) to 19 s (bands at 31 k-points) on 4 vCPUs (AMD EPYC), summing to 49 s.", "Our DFT code, HSE06 single point with band energies (12 atoms, 72 k-points, bands at 2 k-points): 6.6 min on 16 vCPUs (AMD EPYC).", "Our DFT code, r²SCAN DFPT Γ-point phonons, permittivity and Born charges with their ground state (12 atoms, 72 k-points, 270-point k-mesh for the density and further k-points of its own for the field's response): 4.4 min on 16 vCPUs (AMD EPYC).", "pydefect, finite-size charge corrections, 14 runs: 2 to 3 s each on 4 vCPUs (AMD EPYC), summing to 30 s.", "Its runs, timed or not, include those on the perfect crystal, and any on an element, but not those behind its hull of competing phases."]}}